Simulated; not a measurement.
{"formula": "BaLaCrTiO6", "space_group": "Pmma", "property": "relaxed structure and formation energy", "method": {"name": "r²SCAN+U (U = 1 eV on Cr and 1.4 eV on Ti)", "program": "dft", "known_error": "On oxides and halides with a U in our tests, it missed measured formation enthalpies by 0.03 eV per atom and volumes by 1% on average. Its competing phases and elements may have used any of our builds. Put on one zero, their energies agreed within 0.13 meV per atom in nine of ten, but about one magnetic run in fifty ended in another state."}, "notes": ["A learned potential took the relaxation's first steps, and DFT finished it. No distortion of lower symmetry was looked for, except any that an order of spins or orbitals brings, so the crystal may be unstable against one.", "The hull is built from a list of measured and predicted phases of these elements, in the same method. Most of those were relaxed by a learned potential and then loosely by DFT, which in a few left the potential's cell as it was.", "The energies of the metals with a U, and of O₂, F₂ and Cl₂, each have a shift that is fitted to measured formation enthalpies.", "A label such as Ba1 counts that element's sites, in the structure's order.", "The formation energy is relative to bcc Ba, double hcp La, Cr's fitted energy, Ti's fitted energy and O₂'s fitted energy.", "Its gap is called direct or indirect in the zone of the magnetic cell, which is twice as large as the crystal's primitive cell and folds its bands.", "In our tests on oxides, the gap in r²SCAN with a U missed measured ones by 0.5 eV on average, and was about as often too wide as too narrow.", "r²SCAN+U can choose the wrong magnetic order, or give one to a crystal that really has none."], "values": {"formation_energy_eV_per_atom": -3.283, "energy_above_hull_meV_per_atom": 22, "band_gap_eV": 1.45, "gap_is_direct": true, "least_direct_gap_eV": 1.45, "density_g_per_cm3": 6.42, "volume_Å3_per_atom": 12.21, "magnetic_order": "antiferromagnetic", "kind_of_order_is_decided_in_this_method": true, "net_moment_μB_per_formula_unit": 0.0, "dimensions_of_bonding": 3, "is_polar": false, "nearest_neighbours_Å": {"Cr–O": 1.94, "Ti–O": 1.94, "La–O": 2.59, "Ba–O": 2.8}, "neighbours": {"Ba1 and Ba2": "12 O at 2.80 to 2.91 Å [BaO₁₂ cuboctahedron]", "La1 and La2": "12 O at 2.59 to 2.80 Å [LaO₁₂ cuboctahedron]", "Cr1 and Cr2": "6 O at 1.94 to 1.99 Å [CrO₆ octahedron, angles 86 to 96°]", "Ti1 and Ti2": "6 O at 1.94 to 2.00 Å [TiO₆ octahedron, angles 86 to 93°]", "O1, O6 and O8": "2 Ti at 1.97 to 2.00 Å (180° apart) and 4 Ba at 2.80 to 2.85 Å", "O2, O4 and O7": "2 Cr at 1.94 to 1.97 Å (179 to 180° apart) and 4 La at 2.65 to 2.80 Å", "O3": "2 Ti at 1.97 Å (177° apart), 1 La at 2.74 Å and 3 Ba (2 at 2.80 and 1 at 2.91 Å)", "O5": "2 Cr at 1.97 Å (174° apart), 3 La (1 at 2.59 and 2 at 2.80 Å) and 1 Ba at 2.86 Å", "O9": "1 Ti at 1.94 Å, 1 Cr at 1.99 Å (Ti–O–Cr 175°), 2 La at 2.74 Å and 2 Ba at 2.84 Å"}, "shortest_distances_of_other_pairs_Å": {"La–Cr": 3.32, "Ba–Cr": 3.38, "La–Ti": 3.42, "Ba–Ti": 3.42, "La–La": 3.85, "Cr–Cr": 3.89, "Cr–Ti": 3.92, "Ba–Ba": 3.94, "Ti–Ti": 3.94, "Ba–La": 3.95}, "lowest_mixture_of_other_formulas": [{"formula": "BaTiO3", "space_group": "R3m", "share_of_atoms": 0.5, "formation_energy_eV_per_atom": -3.412, "structure_is_from": "the Materials Project"}, {"formula": "LaCrO3", "space_group": "Pnma", "share_of_atoms": 0.5, "formation_energy_eV_per_atom": -3.199, "structure_is_from": "the Materials Project"}], "energy_above_that_mixture_meV_per_atom": 22}, "structure": {"cell": {"a": 5.591, "b": 3.937, "c": 22.189}, "sites": [["Ba", "2e", 0.25, 0, 0.064], ["Ba", "2e", 0.25, 0, 0.8072], ["La", "2e", 0.25, 0, 0.3188], ["La", "2e", 0.25, 0, 0.5617], ["Cr", "2f", 0.25, 0.5, 0.4392], ["Cr", "2f", 0.25, 0.5, 0.6831], ["Ti", "2f", 0.25, 0.5, 0.1929], ["Ti", "2f", 0.25, 0.5, 0.9357], ["O", "2b", 0, 0.5, 0], ["O", "2d", 0, 0.5, 0.5], ["O", "2e", 0.25, 0, 0.1953], ["O", "2e", 0.25, 0, 0.4382], ["O", "2e", 0.25, 0, 0.6783], ["O", "2e", 0.25, 0, 0.9357], ["O", "4j", 0.0001, 0.5, 0.3778], ["O", "4j", 0.0006, 0.5, 0.8717], ["O", "4j", 0.0134, 0.5, 0.2566]], "relaxed_in": "r²SCAN+U (U = 1 eV on Cr and 1.4 eV on Ti)", "before_relaxation": {"source": "a calculated one from the Materials Project", "space_group": "Pmma", "cell": {"a": 5.657, "b": 3.984, "c": 22.442}, "sites": [["Ba", "2e", 0.25, 0, 0.064], ["Ba", "2e", 0.25, 0, 0.8081], ["La", "2e", 0.25, 0, 0.3195], ["La", "2e", 0.25, 0, 0.5634], ["Cr", "2f", 0.25, 0.5, 0.4391], ["Cr", "2f", 0.25, 0.5, 0.6842], ["Ti", "2f", 0.25, 0.5, 0.1929], ["Ti", "2f", 0.25, 0.5, 0.9359], ["O", "2b", 0, 0.5, 0], ["O", "2d", 0, 0.5, 0.5], ["O", "2e", 0.25, 0, 0.1952], ["O", "2e", 0.25, 0, 0.4359], ["O", "2e", 0.25, 0, 0.6767], ["O", "2e", 0.25, 0, 0.9363], ["O", "4j", 0.0004, 0.5, 0.3773], ["O", "4j", 0.0007, 0.5, 0.8719], ["O", "4j", 0.0143, 0.5, 0.2562]]}}, "notes_on_the_results": {"notes": ["Through its 12 O, Ba1 shares faces with 6 Ba and 8 Ti, and corners with 11 Ba and 1 La. Through its 12 O, Ba2 shares faces with 4 Ba, 2 La, 2 Cr and 6 Ti, and corners with 7 Ba and 5 La. Through its 12 O, La1 shares faces with 2 Ba, 4 La, 6 Cr and 2 Ti, and corners with 5 Ba and 7 La. Through its 12 O, La2 shares faces with 6 La and 8 Cr, and corners with 1 Ba and 11 La. Through its 6 O, Cr1 shares faces with 8 La, and corners with 6 Cr (Cr–O–Cr 179 to 180°). Through its 6 O, Cr2 shares faces with 2 Ba and 6 La, and corners with 4 Cr (Cr–O–Cr 174 to 180°) and 2 Ti. Through its 6 O, Ti1 shares faces with 6 Ba and 2 La, and corners with 2 Cr and 4 Ti (Ti–O–Ti 177 to 180°). Through its 6 O, Ti2 shares faces with 8 Ba, and corners with 6 Ti (Ti–O–Ti 180°).", "Another structure of this formula, one from the Materials Project in space group F-43m, lies 15 meV per atom above the crystal.", "Occupations of the d shells' natural orbitals, out of 1 for each spin, with U = 1 eV on Cr and 1.4 eV on Ti: Cr1, majority 0.98 × 3, 0.30 × 2 and minority 0.24 × 2, 0.12 × 3; Cr2, majority 0.98 × 2, 0.97, 0.30 × 2 and minority 0.24 × 2, 0.12, 0.11 × 2; Ti1, majority 0.29 × 2, 0.19, 0.18 × 2 and minority 0.29 × 2, 0.18 × 3; Ti2, 0.29, 0.28, 0.18 × 3 in both spins."]}, "run_times": {"relaxation_and_ground_state": ["The learned potential PET-OMat, first guess at the structure, which DFT may not use (40 atoms): 12 s on 4 vCPUs (Intel Xeon).", "r²SCAN+U single point, 29 runs (spin-polarised): from 9 s (40 atoms, 20 k-points, light settings) to 79 s (80 atoms, 20 k-points, light settings) on 16 vCPUs, summing to 16 min.", "r²SCAN+U single point (40 atoms, 20 k-points, light settings): 39 s on 4 vCPUs (Intel Xeon).", "r²SCAN+U relaxation, 2 runs (spin-polarised): 58 s (40 atoms, 40 k-points, 6 steps) and 1.7 min (80 atoms, 12 k-points, 5 steps) on 16 vCPUs (Intel Xeon).", "r²SCAN+U single point with band energies, 2 runs (80 atoms, 40 k-points, spin-polarised): 54 s (bands at 17 k-points) and 97 s (bands at 40 k-points) on 16 vCPUs (AMD EPYC).", "Together these used 5.6 vCPU-hours."]}}